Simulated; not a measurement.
{"formula": "CuIBr", "space_group": "P2_1/c", "property": "optical response and colour of a metal", "method": {"name": "r²SCAN+U+rVV10 (U = 3 eV on Cu)", "program": "dft", "known_error": "In our tests on 21 metals, its reflectance near 633 nm missed the measured one by 4 percentage points in the median, but by 19 to 28 in copper, TiN and AuAl₂, and in an earlier test by 38 in VN."}, "notes": ["The spectrum is that of independent particles, without local fields or spin–orbit coupling. The free electrons' damping isn't calculated, but taken as 0.1 eV. The transitions between bands are smeared by 0.1 eV, and their lifetimes, which would smooth peaks and dips, are left out.", "The lowest plasmon is taken as the first energy at which ε₁ rises through zero with an ε₂ under 2, or under 5 if that zero is sharp. The strongest peak of energy loss can lie far higher."], "caution": "The crystal's structure or ground state is in some doubt; see the notes after the results.", "structure": {"cell": {"a": 7.253, "b": 6.157, "c": 7.879, "beta": 94.76}, "sites": [["Cu", "4e", 0.143, 0.1061, 0.1565], ["I", "4e", 0.4883, 0.1141, 0.237], ["Br", "4e", 0.0124, 0.7545, 0.6043]], "relaxed_in": "r²SCAN+U+rVV10 (U = 3 eV on Cu)", "starting_structure": "a calculated one from the Alexandria database"}, "values": {"unscreened_plasma_energy_of_free_electrons_eV": 3.02, "least_unscreened_plasma_energy_over_polarisations_eV": 0.56, "polarisation_of_plasmon_and_onset": "in the direction in which the crystal conducts best", "lowest_plasmon_eV": 3.6, "interband_onset_eV": null, "width_of_clear_window_above_plasmon_eV": 1.57, "reflectance_percent": {"450 nm": 28, "550 nm": 32, "633 nm": 33, "650 nm": 33}, "permittivity_at_633_nm": {"ε1": -0.75, "ε2": 1.6}, "interband_ε2": {"0.5 eV": 21, "0.75 eV": 9.3, "1 eV": 5.2, "1.25 eV": 3.4, "1.5 eV": 2.4, "2 eV": 1.4, "3 eV": 0.76, "5 eV": 1.3}, "plasmonic_quality_−ε1/ε2_at_633_nm": 0.47, "colour_CIELAB": {"L*": 63, "a*": -1, "b*": 5, "C*": 5}, "sunlight_absorbed_by_an_opaque_piece_percent": 65, "daylight_through_a_10_nm_film_percent": 75, "width_of_hyperbolic_range_eV": 2.59, "absorption_of_a_small_sphere_in_water_um2_per_um3": {"400 to 700 nm": 30, "700 to 1350 nm": 4.5}, "mean_interband_ε2_from_800_to_2500_nm": 6.8}, "ground_state": {"method": "r²SCAN+U+rVV10", "program": "dft", "energy_above_hull_meV_per_atom": 58, "magnetic_order": "none"}, "notes_on_the_results": {"notes": ["A reflectance is a flat surface's at normal incidence, and the colour is that of its mirror reflection in daylight. They and ε are means over polarisations. The film is free-standing, and the sunlight is AM1.5G. The sphere is far smaller than the wavelength, and a value for a range is a mean over photon energy.", "The crystal is so anisotropic that the film is calculated from the whole tensor of ε, and not from its mean. The film's value is the daylight that passes through flat grains which are much wider than the wavelength, averaged over all their orientations, for unpolarised light that falls face on. A single crystal 10 nm thick would pass 59 to 92%, depending on its orientation. A film whose grains are far smaller than its thickness would pass 71%, by Bruggeman's effective medium. We haven't tested either model of the grains against a measured film, and grains of a size between them can give a value outside both.", "The free electrons' plasma energy is 3.02 eV (4.9 along b, 1.7 perpendicular to the ab plane and 0.6 along a). The plasmon is given for light polarised in the direction in which the crystal conducts best. With the transitions between bands, the lowest plasmon lies at 3.60 eV, where that polarisation's ε₁ rises through zero and ε₂, with the free electrons' part, is 0.67.", "For light polarised in the direction in which the crystal conducts best, the ε₂ of the transitions between bands is already over 1 at 0.3 eV, the lowest energy that is looked at, so no onset is given. But it falls under 1 higher up. Counting only energies below 5 eV, it stays there longest from 3.16 eV, and that stretch ends at 5.16 eV. It stays under 1 from the plasmon up to 5.16 eV, which is a clear window of 1.57 eV.", "At 633 nm, by axis, ε is −8.5 + 3.1i along b, 2.3 + 0.92i along c and 3.9 + 0.74i perpendicular to the bc plane. Depending on the polarisation, the reflectance runs from 6 to 81%, a contrast of 75 points.", "Between 0.5 and 5 eV, a small sphere of it in water absorbs with its most prominent peak at 2.63 eV, where its cross-section for each volume is 52 μm² per μm³ and ε is −3.2 + 1.8i for the polarisation that absorbs most. The sphere's plasmon needs ε₁ near −3.5 and a small ε₂.", "From 0.70 eV to 3.29 eV the crystal is hyperbolic: ε₁ is negative for one polarisation and positive for another, and in both larger in size than ε₂. The loss matters least at 1.60 eV, where ε is −14 + 4.9i along b and 2.8 + 0.75i perpendicular to the ab plane. Its lower end is set by the positive ε₁, and just beyond it ε is 2.9 + 2.9i perpendicular to the bc plane. Its upper end is set by the negative ε₁, and just beyond it ε is −0.90 + 0.90i along b.", "r²SCAN+U+rVV10 puts the filled d bands of Cu too high, so any transitions from them begin too low, in a true metal by some tenths of an eV.", "The remaining notes are on the crystal's structure and ground state.", "The crystal comes out as a metal with its U, which suits insulators: a U favours moments, and an order of charges or orbitals that would open a gap can be missed."]}, "run_times": {"this_property": ["r²SCAN+U+rVV10 single point with independent-particle optics (12 atoms, 252 k-points, 183 bands, k·p interpolation between the k-points): 3.6 min on 16 vCPUs (Intel Xeon)."]}}